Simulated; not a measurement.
{"formula": "Sb16S3", "space_group": "R-3m", "property": "optical response and colour of a metal", "method": {"name": "r²SCAN+rVV10", "program": "dft", "known_error": "In our tests on 21 metals, its reflectance near 633 nm missed the measured one by 4 percentage points in the median, but by 19 to 28 in copper, TiN and AuAl₂, and in an earlier test by 38 in VN."}, "notes": ["The spectrum is that of independent particles, without local fields or spin–orbit coupling. The free electrons' damping isn't calculated, but taken as 0.1 eV. The transitions between bands are smeared by 0.1 eV, and their lifetimes, which would smooth peaks and dips, are left out.", "A reflectance is a flat surface's at normal incidence, and the colour is that of its mirror reflection in daylight. They and ε are means over polarisations. The film is free-standing and has that mean ε, and the sunlight is AM1.5G. The sphere is far smaller than the wavelength, and a value for a range is a mean over photon energy.", "Local fields would change ε most for light polarised perpendicular to its layers.", "The lowest plasmon is taken as the first energy at which ε₁ rises through zero with an ε₂ under 2, or under 5 if that zero is sharp. The strongest peak of energy loss can lie far higher. Over 8 eV ε₁ often grazes zero, so the plasmon can be many eV wide, and another zero could have counted. Its energy hasn't been tested against measurement."], "values": {"unscreened_plasma_energy_of_free_electrons_eV": 1.67, "least_unscreened_plasma_energy_over_polarisations_eV": 1.13, "polarisation_of_plasmon_and_onset": "across c", "lowest_plasmon_eV": 16.49, "interband_onset_eV": null, "reflectance_percent": {"450 nm": 69, "550 nm": 64, "633 nm": 63, "650 nm": 63}, "permittivity_at_633_nm": {"ε1": 3.8, "ε2": 38}, "interband_ε2": {"0.5 eV": 47, "0.75 eV": 34, "1 eV": 34, "1.25 eV": 41, "1.5 eV": 43, "2 eV": 38, "3 eV": 19, "5 eV": 5.5}, "colour_CIELAB": {"L*": 84, "a*": 0, "b*": -4, "C*": 4}, "sunlight_absorbed_by_an_opaque_piece_percent": 37, "daylight_through_a_10_nm_film_percent": 10, "width_of_hyperbolic_range_eV": 0.0, "absorption_of_a_small_sphere_in_water_um2_per_um3": {"400 to 700 nm": 7.8, "700 to 1350 nm": 2.5}, "mean_interband_ε2_from_800_to_2500_nm": 38}, "structure": {"cell": {"a": 4.232, "c": 106.214}, "sites": [["Sb", "6c", 0, 0, 0.0484], ["Sb", "6c", 0, 0, 0.1004], ["Sb", "6c", 0, 0, 0.1594], ["Sb", "6c", 0, 0, 0.2107], ["Sb", "6c", 0, 0, 0.2703], ["Sb", "6c", 0, 0, 0.3183], ["Sb", "6c", 0, 0, 0.4191], ["Sb", "6c", 0, 0, 0.4706], ["S", "3a", 0, 0, 0], ["S", "6c", 0, 0, 0.3603]], "relaxed_in": "r²SCAN+rVV10", "starting_structure": "a guess, made by putting other elements into another crystal's structure, and relaxing or resizing it with learned potentials"}, "ground_state": {"method": "r²SCAN+rVV10", "program": "dft", "energy_above_hull_meV_per_atom": 41, "magnetic_order": "none"}, "notes_on_the_results": {"notes": ["The free electrons' plasma energy is 1.67 eV (1.9 across c and 1.1 along c). The plasmon is given for light polarised across c, where the crystal conducts best. That polarisation's ε₁ first rises through zero at 0.23 eV, but with an ε₂ of 109 that is too damped to count as a plasmon. The lowest zero that is sharp, or has little loss, is the plasmon at 16.49 eV.", "Up to 8 eV, the mean ε₂ of the transitions between bands has a local peak of 43 at 1.6 eV. For light polarised across c, the ε₂ of the transitions between bands is already over 1 at 0.3 eV, the lowest energy that is looked at, so no onset is given. A clear window, in which it stays under 1 just above the plasmon, is looked for only where the plasmon lies under 5 eV.", "At 633 nm, by axis, ε is −1.8 + 39i across c and 15 + 36i along c. Depending on the polarisation, it reflects 65% across c and 59% along c, a contrast of 6 points.", "The absorption of a small sphere of it in water has no strong, clear peak between 0.5 and 5 eV, but rises to 99 μm² per μm³ by 5 eV. The sphere's plasmon needs ε₁ near −3.5 and a small ε₂.", "From 1.82 eV to 2.43 eV, ε₁ is negative for one polarisation and positive for another. But to count as hyperbolic it has to be larger in size than ε₂ in both, and no such range is 0.05 eV wide. Within that stretch it comes nearest at 2.29 eV, where ε is −7.1 + 36i across c and 7.6 + 41i along c."]}, "run_times": {"this_property": ["r²SCAN+rVV10 single point with independent-particle optics (19 atoms, 100 k-points, 149 empty bands, k·p interpolation between the k-points): 2.4 h on 16 vCPUs (AMD EPYC)."]}}